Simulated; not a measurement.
{"formula": "Au3In2Sn2", "space_group": "C2/m", "property": "optical response and colour of a metal", "method": {"name": "r²SCAN", "program": "dft", "known_error": "In our tests on 21 metals, its reflectance near 633 nm missed the measured one by 4 percentage points in the median, but by 19 to 28 in copper, TiN and AuAl₂, and in an earlier test by 38 in VN."}, "notes": ["The spectrum is that of independent particles, without local fields or spin–orbit coupling. The free electrons' damping isn't calculated, but taken as 0.1 eV. The transitions between bands are smeared by 0.1 eV, and their lifetimes, which would smooth peaks and dips, are left out.", "A reflectance is a flat surface's at normal incidence, and the colour is that of its mirror reflection in daylight. They and ε are means over polarisations. The film is free-standing and has that mean ε, and the sunlight is AM1.5G. The sphere is far smaller than the wavelength, and a value for a range is a mean over photon energy.", "r²SCAN puts the filled d bands of Au too high, so any transitions from them begin too low, in a true metal by some tenths of an eV.", "The lowest plasmon is taken as the first energy at which ε₁ rises through zero with an ε₂ under 2, or under 5 if that zero is sharp. The strongest peak of energy loss can lie far higher. Over 8 eV ε₁ often grazes zero, so the plasmon can be many eV wide, and another zero could have counted. Its energy hasn't been tested against measurement."], "structure": {"cell": {"a": 13.593, "b": 3.779, "c": 6.462, "beta": 90.9}, "sites": [["Au", "2a", 0, 0, 0], ["Au", "4i", 0.2541, 0, 0.3186], ["In", "4i", 0.3507, 0, 0.9222], ["Sn", "4i", 0.0944, 0, 0.6217]], "relaxed_in": "r²SCAN", "starting_structure": "a calculated one from the Alexandria database"}, "values": {"unscreened_plasma_energy_of_free_electrons_eV": 6.22, "least_unscreened_plasma_energy_over_polarisations_eV": 5.99, "polarisation_of_plasmon_and_onset": "none, as they are those of the mean ε", "lowest_plasmon_eV": 10.93, "interband_onset_eV": null, "reflectance_percent": {"450 nm": 74, "550 nm": 76, "633 nm": 77, "650 nm": 77}, "permittivity_at_633_nm": {"ε1": -24, "ε2": 22}, "interband_ε2": {"0.5 eV": 111, "0.75 eV": 87, "1 eV": 55, "1.25 eV": 42, "1.5 eV": 37, "2 eV": 20, "3 eV": 8.8, "5 eV": 3.8}, "plasmonic_quality_−ε1/ε2_at_633_nm": 1.1, "colour_CIELAB": {"L*": 90, "a*": 1, "b*": 2, "C*": 2}, "sunlight_absorbed_by_an_opaque_piece_percent": 22, "daylight_through_a_10_nm_film_percent": 19, "width_of_hyperbolic_range_eV": 0.0, "absorption_of_a_small_sphere_in_water_um2_per_um3": {"400 to 700 nm": 11, "700 to 1350 nm": 2.5}, "mean_interband_ε2_from_800_to_2500_nm": 64}, "ground_state": {"method": "r²SCAN", "program": "dft", "energy_above_hull_meV_per_atom": 79, "magnetic_order": "none"}, "notes_on_the_results": {"notes": ["The free electrons' plasma energy is 6.22 eV (6.4 nearly perpendicular to the bc plane, 6.3 along b and 6.0 at 10° from c). With the transitions between bands, the lowest plasmon lies at 10.93 eV, where the mean ε₁ rises through zero and ε₂, with the free electrons' part, is 1.0.", "The mean ε₂ of the transitions between bands is already over 1 at 0.3 eV, the lowest energy that is looked at, so no onset is given. A clear window, in which it stays under 1 just above the plasmon, is looked for only where the plasmon lies under 5 eV.", "At 633 nm, depending on the polarisation, the reflectance runs from 72 to 82%, a contrast of 9 points by the unrounded values.", "The absorption of a small sphere of it in water has no strong, clear peak between 0.5 and 5 eV, but rises to 144 μm² per μm³ by 5 eV. The sphere's plasmon needs ε₁ near −3.5 and a small ε₂."]}, "run_times": {"this_property": ["r²SCAN single point with independent-particle optics (7 atoms, 384 k-points, 105 bands, k·p interpolation between the k-points): 2.7 min on 4 vCPUs (Intel Xeon)."]}}